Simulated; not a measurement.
{"formula": "Y3Te4", "space_group": "I4/mmm", "property": "orbital make-up of the electronic states", "method": {"name": "r²SCAN+rVV10, with Löwdin's projections of the states", "program": "our DFT code", "known_error": "In our tests on 61 crystals, our DFT code and VASP agreed within 0.05 eV on a centre and 1 point on a share nine times in ten, but another choice of orbitals often changes a share by 10 to 60% of itself, and typically moves a centre by 0.1 eV, or by 0.3 for an early metal's d and 0.7 for a metal's p."}, "notes": ["Our DFT code projects the states on free atoms' orbitals, made orthogonal by Löwdin's method, and our own script averages over energy, so counts and shares are approximate.", "A shell's centre is the mean energy of the middle 80% of its filled states, over all its element's atoms, and its marks are the means around their 10% and 90% points. Its count includes its share of the bonds, so a formally empty shell has one too.", "Energies are from the Fermi level, and states are counted down to −17 eV. A shell may have gaps between its marks, so its centre is a mean and needn't be a level. Weight in a distant band can pull a mark far out, and the centre too.", "Densities of states are of both spins, and are converged to about 5%, except beside narrow peaks and in dips. Those at the Fermi level are averaged over about 0.1 eV, so beside a steep edge they take in its tail.", "The rest of the states lies in shells that aren't named, such as most elements' outer s, or in no orbital, as between the atoms. Most metals' empty p shells aren't projected on, so their neighbours' counts and shares take in part of that weight.", "The d shell of Y is wide enough to take in part of the neighbours' states, so its weight in the filled states and at the Fermi level can be too high.", "These states are calculated without spin–orbit coupling, which would split Te 5p."], "structure": {"cell": {"a": 6.125, "c": 12.078}, "sites": [["Y", "2a", 0, 0, 0], ["Y", "4d", 0, 0.5, 0.25], ["Te", "4c", 0, 0.5, 0], ["Te", "4e", 0, 0, 0.2565]], "relaxed_in": "r²SCAN+rVV10", "starting_structure": "a calculated one from the Alexandria database"}, "values": {"filled_shells": {"Y 4d": {"electrons_per_atom": 2.0, "centre_eV": null, "lower_mark_eV": null, "upper_mark_eV": -0.7}, "Te 5s": {"electrons_per_atom": 1.7, "centre_eV": -11.97, "lower_mark_eV": -12.5, "upper_mark_eV": -11.3}, "Te 5p": {"electrons_per_atom": 4.6, "centre_eV": -3.58, "lower_mark_eV": -5.0, "upper_mark_eV": -1.9}}, "states_at_the_fermi_level_per_eV_per_atom": 0.29, "mean_states_per_eV_per_atom_in_ranges_from_the_fermi_level": {"−1.5 to 0 eV": 0.12, "−0.3 to 0 eV": 0.24, "0 to 0.3 eV": 0.36, "0 to 1.5 eV": 0.57}, "shares_at_the_fermi_level_percent": {"Y 4d": 84, "Te 5p": 11, "the rest": 5}, "states_at_the_fermi_level_per_eV_per_atom_of_its_element": {"Y 4d": 0.56, "Te 5s": 0.002, "Te 5p": 0.056}}, "ground_state": {"method": "r²SCAN+rVV10", "program": "our DFT code", "energy_above_hull_meV_per_atom": 44, "magnetic_order": "none"}, "notes_on_the_results": {"notes": ["Part of Y 4d lies far down, among the s bands, which pull its lower mark down to −9.5 eV, and can pull its centre too, which comes out at −3.70 eV, so neither is given as a value.", "Within 1.5 eV of the Fermi level the density of states, per eV and atom and averaged over about 0.1 eV, is highest (1.20) at the upper end of that range. Unaveraged, it is under 0.002, as in a gap or a very light band, from about −1.23 to −1.03 eV.", "The remaining notes are on the crystal's structure and ground state.", "The crystal lies 44 meV per atom above another structure of this formula, one built by analogy with a form of Y₃Te₂Se₂, in space group C2/m."]}, "run_times": {"this_property": ["Our DFT code, r²SCAN+rVV10 single point with density of states (7 atoms, 7×7×7 k-mesh, 12×12×12 k-mesh for the density of states): 23 s on 16 vCPUs (Intel Xeon)."]}}